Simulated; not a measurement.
{"formula": "Fe2VCl8", "space_group": "C2/m", "property": "relaxed structure and formation energy", "method": {"name": "r²SCAN+U+rVV10 (U = 2.5 eV on Fe and 1 eV on V)", "program": "dft", "known_error": "On oxides and halides with a U in our tests, it missed measured formation enthalpies by 0.03 eV per atom and volumes by 2% on average. Its competing phases and elements may have used any of our builds. Put on one zero, their energies agreed within 0.13 meV per atom in nine of ten, but about one magnetic run in fifty ended in another state."}, "notes": ["A learned potential took the relaxation's first steps, and DFT finished it. No distortion of lower symmetry was looked for, except any that an order of spins or orbitals brings, so the crystal may be unstable against one.", "The hull is built from a list of measured and predicted phases of these elements, in the same method. Most of those were relaxed by a learned potential and then loosely by DFT, which in a few left the potential's cell as it was.", "The energies of the metals with a U, and of O₂, F₂ and Cl₂, each have a shift that is fitted to measured formation enthalpies.", "A label such as Cl1 counts that element's sites, in the structure's order.", "The formation energy is relative to Fe's fitted energy, V's fitted energy and Cl₂'s fitted energy.", "Our list of phases has no other structure of this formula, so none was compared.", "Its gap is called direct or indirect in the zone of the magnetic cell, which is twice as large as the crystal's primitive cell and folds its bands.", "In our tests on five chlorides and bromides, the gap in r²SCAN with a U was up to 1.5 eV too narrow.", "r²SCAN+U+rVV10 can choose the wrong magnetic order, or give one to a crystal that really has none."], "caution": "Some of these results are doubtful; see the notes after them.", "values": {"formation_energy_eV_per_atom": -1.173, "energy_above_hull_meV_per_atom": 87, "band_gap_eV": 1.06, "gap_is_direct": true, "least_direct_gap_eV": 1.06, "density_g_per_cm3": 2.71, "volume_Å3_per_atom": 24.87, "magnetic_order": "antiferromagnetic", "kind_of_order_is_decided_in_this_method": true, "net_moment_μB_per_formula_unit": 0.0, "dimensions_of_bonding": 1, "is_polar": false, "nearest_neighbours_Å": {"Fe–Cl": 2.15, "V–Cl": 2.45}, "neighbours": {"Fe": "4 Cl (1 at 2.15 and 3 at 2.25 Å) and 1 V at 3.15 Å [FeCl₄ tetrahedron, angles 100 to 113°]", "V": "6 Cl (4 at 2.45 and 2 at 2.47 Å) and 2 Fe at 3.15 Å [VCl₆ octahedron]", "Cl1": "1 Fe at 2.25 Å and 1 V at 2.47 Å (Fe–Cl–V 125°)", "Cl2": "1 Fe at 2.15 Å", "Cl3": "1 Fe at 2.25 Å and 1 V at 2.45 Å (Fe–Cl–V 84°)"}, "lowest_mixture_of_other_formulas": [{"formula": "FeCl3", "space_group": "R-3", "share_of_atoms": 0.364, "formation_energy_eV_per_atom": -1.054, "structure_is_from": "the Materials Project"}, {"formula": "VCl3", "space_group": "P-1", "share_of_atoms": 0.364, "formation_energy_eV_per_atom": -1.498, "structure_is_from": "the Materials Project"}, {"formula": "FeCl2", "space_group": "C2/m", "share_of_atoms": 0.273, "formation_energy_eV_per_atom": -1.217, "structure_is_from": "the Materials Project"}], "energy_above_that_mixture_meV_per_atom": 87}, "structure": {"cell": {"a": 12.628, "b": 7.36, "c": 5.892, "beta": 92.38}, "sites": [["Fe", "4i", 0.1695, 0, 0.6233], ["V", "2a", 0, 0, 0], ["Cl", "4i", 0.1641, 0, 0.2418], ["Cl", "4i", 0.3348, 0, 0.7269], ["Cl", "8j", 0.0796, 0.2344, 0.7653]], "relaxed_in": "r²SCAN+U+rVV10 (U = 2.5 eV on Fe and 1 eV on V)", "before_relaxation": {"source": "a calculated one from the Alexandria database", "space_group": "C2/m", "cell": {"a": 11.869, "b": 9.317, "c": 5.917, "beta": 90.45}, "sites": [["Fe", "4i", 0.1833, 0, 0.6295], ["V", "2a", 0, 0, 0], ["Cl", "4i", 0.1681, 0, 0.2475], ["Cl", "4i", 0.3582, 0, 0.7214], ["Cl", "8j", 0.085, 0.1857, 0.7813]]}}, "notes_on_the_results": {"notes": ["The crystal's relaxation moved far from the starting structure.", "Through its 4 Cl, Fe shares an edge with 1 V, and a corner with 1 V. Through its 6 Cl, V shares edges with 2 Fe, and corners with 2 Fe.", "The strongest bonds, judged by their lengths, form chains, and the shortest contact between those is Cl–Cl at 3.66 Å.", "Occupations of the d shells' natural orbitals, out of 1 for each spin, with U = 2.5 eV on Fe and 1 eV on V: Fe, majority 1.00 × 3, 0.99 × 2 and minority 0.29, 0.25, 0.23, 0.14, 0.13; V, majority 0.97 × 2, 0.81, 0.21, 0.18 and minority 0.16, 0.15, 0.05, 0.04 × 2."]}, "run_times": {"relaxation_and_ground_state": ["The learned potential PET-OMat, first guess at the structure, which DFT may not use (11 atoms): 7 s on 4 vCPUs (Intel Xeon).", "r²SCAN+U+rVV10 single point, 9 runs (11 atoms): from 21 s (32 k-points, spin-polarised) to 46 s (50 k-points, spin-polarised, light settings) on 4 vCPUs (Intel Xeon), summing to 4.4 min.", "r²SCAN+U+rVV10 single point, 30 runs (spin-polarised): from 7 s (11 atoms, 72 k-points, light settings) to 56 s (22 atoms, 32 k-points, light settings) on 16 vCPUs (Intel Xeon), summing to 8.8 min.", "r²SCAN+U+rVV10 search for the lowest filling of the orbitals, 2 runs (11 atoms, spin-polarised, light settings): 54 s (12 k-points) and 3.2 min (8 k-points) on 4 vCPUs (Intel Xeon).", "r²SCAN+U+rVV10 single point, 2 runs (11 atoms, spin-polarised): 75 s (30 k-points) and 96 s (48 k-points, light settings) on 4 vCPUs (Intel Xeon).", "r²SCAN+U+rVV10 single point, 2 runs (22 atoms, spin-polarised, light settings): 48 s (25 k-points) and 50 s (24 k-points) on 16 vCPUs (Intel Xeon).", "r²SCAN+U+rVV10 relaxation, 10 runs (spin-polarised): from 22 s (11 atoms, 126 k-points, 2 steps) to 2.5 min (11 atoms, 72 k-points, 19 steps) on 16 vCPUs (Intel Xeon), summing to 9.6 min.", "r²SCAN+U+rVV10 relaxation (11 atoms, 80 k-points, spin-polarised, 12 steps): 6.4 min on 16 vCPUs (Intel Xeon).", "r²SCAN+U+rVV10 single point with band energies, 2 runs (22 atoms, 80 k-points, spin-polarised): 31 s (bands at 13 k-points) and 64 s (bands at 55 k-points) on 16 vCPUs (Intel Xeon).", "Together these used 8.2 vCPU-hours."]}}